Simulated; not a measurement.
{"formula": "Na2Eu2Ti3O10", "space_group": "I4/mmm", "property": "magnetic ground state among collinear orders", "method": {"name": "r²SCAN", "program": "dft", "known_error": "On compounds whose moments are Eu's in our tests, it told rightly whether a magnet has a net moment or is an antiferromagnet in 40 of 65, gave a net moment to 25 of the 51 antiferromagnets, and gave moments to all 6 that have no magnetic order. Its competing phases and elements may have used one too. Put on one zero, their energies agreed within 0.13 meV per atom in nine of ten, but about one magnetic run in fifty ended in another state."}, "notes": ["The moments are spins alone, and a site's is that within a sphere whose radius is about 0.4 of its atom's shortest bond.", "A label such as O1 counts that element's sites, in the structure's order.", "The polarisation is averaged over about 0.1 eV.", "r²SCAN can make the volume of a compound of divalent Eu 5% too small. It also binds trivalent Eu too weakly, by about 0.6 eV for each Eu atom beyond its usual error, in our test against measurement.", "r²SCAN can choose the wrong magnetic order in a metal."], "caution": "Some of these results are doubtful; see the notes after them.", "structure": {"cell": {"a": 3.82, "c": 28.251}, "sites": [["Na", "4e", 0, 0, 0.2885], ["Eu", "4e", 0, 0, 0.4248], ["Ti", "2a", 0, 0, 0], ["Ti", "4e", 0, 0, 0.1463], ["O", "4c", 0, 0.5, 0], ["O", "4e", 0, 0, 0.0674], ["O", "4e", 0, 0, 0.208], ["O", "8g", 0, 0.5, 0.1317]], "relaxed_in": "r²SCAN", "starting_structure": "a calculated one from the Materials Project"}, "values": {"magnetic_order": "ferromagnetic", "kind_of_order_is_decided_in_this_method": false, "net_moment_μB_per_formula_unit": 12.0, "magnetisation_T": 0.68, "site_moments_μB": {"Eu": 6.16, "O1": -0.08, "O2": -0.09, "O4": -0.07}, "spin_polarisation_at_fermi_level_percent": 100, "whole_band_gap_of_the_insulating_spin_eV": 2.76, "list_of_orders": [{"order": "parallel spins", "energy_meV_per_magnetic_atom": 0}, {"order": "spins opposed in none of the Eu–Eu pairs at 3.82 Å, none at 4.25 Å, none at 5.40 Å, none at 5.71 Å and all at 10.24 Å", "energy_meV_per_magnetic_atom": 0.0}, {"order": "spins opposed in all of the Eu–Eu pairs at 3.82 Å, all at 4.25 Å, none at 5.40 Å, none at 5.71 Å and half at 10.24 Å", "energy_meV_per_magnetic_atom": 17.9}, {"order": "spins opposed in half of the Eu–Eu pairs at 3.82 Å, none at 4.25 Å, half at 5.40 Å, half at 5.71 Å and 1/4 at 10.24 Å", "energy_meV_per_magnetic_atom": 22}]}, "ground_state": {"method": "r²SCAN", "program": "dft", "energy_above_hull_meV_per_atom": 59}, "notes_on_the_results": {"notes": ["By their coarse meshes of k-points, the list's energies can be several meV off.", "Its Eu has a moment of about 6 μB, which marks it as trivalent, or nearly so. The real trivalent ion has no moment in its ground state, since its orbital moment, which is left out here, cancels its spin. r²SCAN also puts its one empty majority-spin 4f level at or just above the Fermi level, which closes any real gap or makes it far too narrow.", "The magnetic order is undecided, since the lowest states are too close to rank with confidence. One of them has opposed spins and no net moment, and the values are for another. The pairs that O bridges at over 140° are Eu–O–Eu at 5.40 Å (171°) and 5.71 Å (180°).", "This is the lowest state found from 17 collinear starts. The list's distances and energies, per Eu, are from rougher runs with fewer k-points, on the structure relaxed from parallel spins. With the full k-points, and relaxed only where that promised a gain, the best other state lies within 0.1 meV per Eu of it. The list leaves out further states, from +25 up.", "It is a half-metal, with its gap in the minority spin. r²SCAN puts europium's filled 4f states too high, which often closes a gap, and then makes its magnetic order and spin polarisation unreliable. In that functional the crystal's electrons nearly fill whole bands, so the real one may well be a semiconductor."]}}